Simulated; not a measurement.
{"formula": "Sr2LaGaO5", "space_group": "Fmmm", "property": "point defect", "of": {"defect": "Mg on La's site"}, "method": {"name": "r²SCAN supercell at one k-point, searched from several starting structures in PBEsol, corrected for its size, and set against HSE06's band edges", "program": "VASP 6.6.1, with our DFT code for the band edges and the permittivity, and pydefect 0.10.1 for the correction", "known_error": "Twenty-four acceptors' levels were 0.26 eV from measured ones on average, and mostly too deep, and localised holes were up to 0.8 eV too deep; formation energies were 0.5 eV off for Schottky and Frenkel pairs, nearly all in halides, and a like calculation of neutral oxygen vacancies was 0.8 eV off."}, "notes": ["Charges from +1 to −1 were calculated, in a supercell of 72 atoms whose images lie 9.7 Å apart. There, at one mean-value k-point, away from Γ, VASP relaxed eleven defect structures with PBEsol, and then, with r²SCAN, the best at each charge that the defect held. A relaxation stops, often at its first step in the second functional, once it is predicted to gain under 4 meV more in the first or 8 meV in the second, and that gain is counted. One that runs out of steps may have up to 50 meV left. The size correction (after Kumagai and Oba) uses a static permittivity of 36 to 53 by axis.", "The remaining notes are on the crystal's structure and ground state.", "The gap in r²SCAN is typically 20 to 30% too narrow, by our tests."], "caution": "Some of these results are doubtful; see the notes after them.", "values": {"host_band_gap_eV": 4.99, "stable_charges": [1, 0, -1], "transition_levels": [{"charges": "+1/0", "above_valence_band_eV": null, "below_conduction_band_eV": null}, {"charges": "0/-1", "above_valence_band_eV": 1.11, "below_conduction_band_eV": 3.88, "kind": "hole localised at the defect"}], "formation_energy_with_fermi_level_at_valence_band_top_eV": {"+1": 1.11, "0": 1.66, "-1": 2.78}, "formation_energy_with_fermi_level_in_mid_gap_eV": 0.28, "growth_for_these_energies": {"favours_the_defect": "most", "chemical_potentials_from_elements_at_0_K_eV": {"Mg": -4.85, "La": -7.61}, "in_equilibrium_with": ["O₂ gas at 1000 K and 1 bar", "solid SrO from the Materials Project", "solid SrLaGaO₄ from the Materials Project", "solid MgO from the Materials Project", "solid Sr₄Ga₂O₇ (structure by analogy)"]}, "unpaired_electrons": {"+1": 0, "0": 1, "-1": 0}, "capture_of_a_carrier": {"charge_before": 0, "captures": "electron", "zero_phonon_line_eV": 3.88, "relaxation_energy_eV": 1.37, "mean_phonon_energy_meV": 40, "huang_rhys_factor": 34.0, "classical_barrier_to_nonradiative_capture_eV": 1.15, "emission_peak_if_radiative_eV": 2.51, "emission_width_at_300_K_eV": 0.68}}, "structure": {"cell": {"a": 9.583, "b": 9.702, "c": 11.353}, "sites": [["Sr", "8f", 0.25, 0.25, 0.25], ["Sr", "8g", 0.1734, 0, 0], ["La", "8h", 0, 0.3208, 0], ["Ga", "8i", 0, 0, 0.2486], ["O", "8e", 0.25, 0.25, 0], ["O", "16m", 0, 0.1474, 0.1463], ["O", "16n", 0.1429, 0, 0.356]], "relaxed_in": "r²SCAN", "starting_structure": "a calculated one from the Materials Project"}, "ground_state": {"method": "r²SCAN", "program": "our DFT code", "energy_above_hull_meV_per_atom": 4, "magnetic_order": "none"}, "notes_on_the_results": {"notes": ["Aligned by the mean electrostatic potential, HSE06's valence-band top lies 0.73 eV below r²SCAN's, and its conduction-band bottom 0.28 eV above r²SCAN's, whose gap is 3.98 eV with the supercell's settings. Unless it is said below, a deep level stays put while those edges move, so its depth changes by that edge's shift.", "The level (+1/0) isn't settled, since if the localised hole comes out too deep, it comes out too near the valence band. The crossing (+1/−1) doesn't depend on that, and lies 0.83 eV above the valence-band top. At the level (0/−1) the hole is localised on a single O (one with 1 La, 1 Mg and 4 Sr neighbours). Its energy is taken from the orbital that it empties, in the distorted cell with that orbital filled, since r²SCAN would spread it out, and moves with the valence-band top from r²SCAN to HSE06.", "At a charge of −1, it has 5 O at 1.99 to 2.31 Å, where La had 8 O at 2.36 to 2.75 Å (of which 3 O are now 3.28 to 3.63 Å away), and lies 0.5 Å off the site, and one O atom has moved 0.8 Å towards the defect's site. At a charge of +1, it has 6 O at 1.99 to 2.87 Å, where La had 8 O at 2.36 to 2.75 Å (of which 2 O are now 3.45 to 3.74 Å away), and lies 0.8 Å off the site, and one O atom has moved 1.9 Å off its site, and two O have formed a bond of 1.52 Å. At a charge of 0 the defect has the localised hole. 79% of its orbital is on one O, with 9% on another O nearby. The first O's bond to Mg, of 2.16 Å, shortens by 0.02 Å, its 4 bonds to Sr, of 2.51 to 2.66 Å, lengthen by between 0.09 and 0.37 Å, and its bond to La, of 2.92 Å, lengthens by 0.39 Å. The O moves 0.30 Å relative to those neighbours.", "These energies put the crystal 4 meV per atom above its competing phases of other formulas, which is within the functional's error, so it is taken as level with them, which narrows the chemical potentials' range or fixes them.", "At a charge of 0 the defect can capture an electron from the conduction-band bottom, which frees 3.88 eV. The atoms then move, by 6.4 amu^½ Å in mass-weighted distance, and give 1.37 eV to phonons, so the emission peaks at 2.51 eV. Of that relaxation, 0.45 eV is the correction for the cell's size, mostly for the ions' polarisation beyond it. The motion and its forces are only those within the cell. By the forces that set off that motion, the phonons' mean energy is 40 meV, and so the Huang–Rhys factor is 34. That makes the band 0.55 eV wide at half its height in the cold, and 0.68 eV at 300 K. The two states' parabolas cross 1.1 eV up, which is the classical barrier to capture without light. Any error in HSE06's gap passes into these energies. Stiff modes rule the phonons' mean energy, so the Huang–Rhys factor is a lower bound. In our tests in GaN, this method's emission peaks were 0.15 to 0.9 eV too low.", "Much of the conduction-band bottom lies on La, whose 4f levels r²SCAN misplaces, so the defect's levels are less sure than usual.", "By this method a hole also traps itself in the perfect crystal, by 0.60 eV, so no more than the rest of its depth binds it to the defect.", "These numbers aren't settled, and are only for information. Counted from the valence-band top, the runs put the level (+1/0) at 0.55 eV.", "O₂ is taken as no richer than at 1000 K and 1 bar, and all else is at 0 K. With the Fermi level less than 2.21 eV below the conduction-band bottom its energy is below zero, so it would form until it had pushed the Fermi level back.", "The charge 0 is stable by only 0.28 eV, which is within this method's error, so it may not be stable at all. This Mg has no valence electron left to give once the defect's charge is −1, so at +1 the further holes are on the host's atoms. Only the nearest neighbours are listed, so longer bonds may be left out. HSE06 often makes so wide a gap too narrow, by a few tenths of an eV or, in the widest, by over 2 eV, so levels may lie further from one edge or both than is given, and one just inside the true gap may be missed. The edges' error also passes into the formation energies of charged states, and of those with a shallow or localised carrier."]}, "run_times": {"this_property": ["Our DFT code, r²SCAN single point (18 atoms, 32 k-points): 14 s on 4 vCPUs (Intel Xeon).", "Our DFT code, HSE06 single point with band energies (18 atoms, 3×3×3 k-mesh, bands at 2 k-points): 72 s on 16 vCPUs (Intel Xeon).", "Our DFT code, r²SCAN single point with band energies (18 atoms, 75 k-points, bands at 4 k-points): 26 s on 4 vCPUs (Intel Xeon).", "Our DFT code, r²SCAN DFPT Γ-point phonons, permittivity and Born charges with their ground state (18 atoms, 32 k-points, further k-points of its own for the field's response): 35 s on 16 vCPUs (AMD EPYC).", "pydefect, finite-size charge corrections, 17 runs: 2 to 3 s each on 4 vCPUs (Intel Xeon), summing to 37 s.", "Its runs, timed or not, include those on the perfect crystal, and any on an element, but not those behind its hull of competing phases."]}}